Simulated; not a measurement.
{"material": "amorphous Al₀.₅P₀.₅O₁.₄₅N₀.₃₆ on InGaAs₂", "family": "amorphous insulators on silicon, germanium and other cubic channels", "design": {"channel": "InGaAs2", "host": "P", "guest": "Al", "share": 0.5, "nitrogen": 0.2}, "what": "band alignment of amorphous Al₀.₅P₀.₅O₁.₄₅N₀.₃₆ and InGaAs₂(001), as the mean of 10 stacks", "method": "A stack is periodic, with two abrupt interfaces on InGaAs₂(001), and has no native oxide, interlayer, hydrogen or fixed charge. Both of the channel's faces end in Ga and In. The insulator has just enough extra anions to take the electrons of the faces' cut bonds. The channel is an unstrained, ordered cell of eight atoms, and not a random alloy. The insulator was melted and quenched between the faces by the learned potential PET-MAD, with every mass set to 25 u, under restraints that keep the channel whole, its back bonds free of anions, the anions apart and the film unpolarised. Then r²SCAN relaxed it for up to about eight steps at one k-point, with the channel's inner planes held, and lined up the two sides by the potentials at their atoms. The insulator's edges are medians over 6 cells of the glass alone, which PET-MAD quenched and r²SCAN relaxed. They are from PBE0 with 1/ε∞ of exact exchange, in one snapshot of PET-MAD's zero-point and 300 K vibrations. The channel's edges are HSE06's at r²SCAN's lattice, with the valence edge raised as spin–orbit coupling raises r²SCAN's. The code is our DFT code, but for the channel's lattice and spin–orbit shift and the glass's ε∞, which are VASP's. The optical permittivity is from r²SCAN in VASP.", "check_against_measurements": {"summary": "This method failed its check, against internal photoemission from one group on 12 channels and photoemission from seven groups on silicon. Between channels, a change in the insulator's conduction edge over the channel's valence edge was 0.68 eV off (root mean square), where 0.5 was allowed and predicting no change gives 0.70. A change of insulator was 0.69 eV off for electrons, against 0.64, and 0.87 for holes, against 0.92. Without silica, both were about twice as far off as predicting no change. Against internal photoemission, the conduction edges of insulators other than silica lay 0.5 eV too low on silicon, on average, and 0.5 eV too high on germanium. Barriers for holes were 0.7 eV too high on average, and Al₂O₃'s and HfO₂'s on silicon 0.9 to 2.3 eV too high. Nine of the alloy channels weren't compared, SiGe among them. The channel's gap, which the barrier for electrons subtracts, is unchecked, as are the density, the permittivity and the bonds.", "properties": {}}, "caveats": ["The potential feels no long-range field, and it sets where the ions near the interface end up, and so the interface's dipole. Melting eight pairs again in r²SCAN moved their mean barriers by up to 0.7 eV, and the standard errors leave that out.", "A stack has a gap if r²SCAN gives it over 0.3 eV at its one k-point. The others are averaged in, and the mean is unsound if they are the majority.", "By our own rule, a cell is partly crystallised if its cations' strongest Bragg peak is over half a perfect crystal's. Glassy ones have 0.15 to 0.4 of it, and some lie between.", "The hybrid's gaps of these glasses can miss those of real films by about 2 eV either way. Silica's is 9.9 eV against a measured 8.9 (Afanas'ev and Stesmans, 2000)."], "against_photoemission": "This very pair wasn't compared. In the check's Al₂O₃ on InGaAs₂, the insulator's conduction edge over the channel's valence edge is 0.27 eV below one group's measured value, and the barrier for holes is 1.33 eV above what follows from that group's gap of the insulator. Nitrogen moves the valence edge, and this design may miss by another amount.", "percent_of_stacks_with_a_gap": 60.0, "channel_gap_ev": 0.52, "values": {"electron_barrier_ev": 4.229, "hole_barrier_ev": 2.625, "insulator_gap_ev": 7.375, "density_g_cm3": 2.323, "optical_permittivity": 2.396}, "standard_errors_of_sampling": {"electron_barrier_ev": 0.163, "hole_barrier_ev": 0.196, "insulator_gap_ev": 0.182, "density_g_cm3": 0.032, "optical_permittivity": 0.023}, "standard_deviation_between_stacks_ev": 0.365, "with_the_glass_edges_from": {"r2scan": {"electron_barrier_ev": 3.217, "hole_barrier_ev": 0.671}, "hse06": {"electron_barrier_ev": 3.455, "hole_barrier_ev": 1.426}, "dielectric_dependent_pbe0_at_rest": {"electron_barrier_ev": 4.408, "hole_barrier_ev": 2.777}}, "partly_crystallised_but_counted_with_the_rest": {"stacks": "0 of 10", "cells_of_the_glass": "0 of 6"}, "definitions": "The barrier for holes is the channel's valence edge less the insulator's, and that for electrons is the insulator's conduction edge less the channel's. By our own rule, the glass's valence edge passes over one filled level for every 20 anions, which in oxides usually puts it 0.2 to 0.7 eV under the highest, and with nitrogen can put it further. Its conduction edge passes over up to as many empty levels that are spread over fewer than ten atoms.", "run_times": ["r²SCAN and HSE06 on the channel's crystal in our DFT code (8 atoms): 279 s on 16 vCPUs (AMD EPYC).", "melt, quench and vibrations of the glass with PET-MAD, 6 runs (118 atoms): 2,009 to 2,146 s each on 4 vCPUs (AMD EPYC).", "r²SCAN relaxation of the glass in our DFT code, 6 runs (118 atoms): 98 to 514 s each on 16 vCPUs (AMD EPYC, Intel Xeon).", "levels of the glass in our DFT code, once with HSE06 and twice with dielectric-dependent PBE0, 6 runs (118 atoms): 332 to 387 s each on 16 vCPUs (AMD EPYC, Intel Xeon).", "melt and quench of the insulator on the channel with PET-MAD, 10 runs (268 atoms): 627 to 3,423 s each on 16 vCPUs (AMD EPYC, Intel Xeon).", "r²SCAN relaxation of the stack in our DFT code, 10 runs (268 atoms): 294 to 1,040 s each on 16 vCPUs (AMD EPYC, Intel Xeon)."]}